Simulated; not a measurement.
{"material": "amorphous Zn₇₈In₁₄Sn₈ oxide", "nominal_atomic_percent": {"In": 6.51, "O": 53.49, "Sn": 3.72, "Zn": 36.28}, "how_its_cells_were_made": "The learned potential PET-MAD-S 1.6 cooled 6 melts of about 100 atoms (starting temperature 2400 to 2600 K) at 52 to 170 K/ps, with its pressure corrected to DFT's, to 45% of their starting temperature, and then to 300 K in a few ps. VASP, in r²SCAN+rVV10 without spin, then relaxed each glass's atoms and volume at 0 K. Springs kept the hot anions from pairing. So fast a quench leaves more disorder than a real glass has, and the composition may really crystallise or unmix.", "cell": "Number 3 of 6. One cell's values scatter about the glass's.", "atoms_in_the_cell": {"In": 8, "O": 55, "Sn": 3, "Zn": 37}, "structure": {"method": "A learned potential's quench, last relaxed in r²SCAN+rVV10 by our DFT code.", "cubic_cell_side_angstrom": 10.791, "positions_angstrom": {"In": [[0.87, 4.13, 1.01], [0.14, 2.87, 8.89], [3.19, 0.67, 7.63], [4.25, 6.97, 9.84], [9.72, 7.77, 5.72], [2.18, 9.19, 10.72], [2.71, 8.5, 5.02], [6.64, 8.03, 4.53]], "O": [[9.8, 9.94, 5.16], [6.98, 10.08, 3.75], [9.44, 10.3, 7.83], [6.67, 0.6, 6.28], [0.69, 7.76, 4.61], [2.88, 7.04, 6.62], [5.23, 4.57, 2.91], [5.33, 8.28, 8.52], [7.24, 1.93, 1.5], [7.87, 4.85, 2.09], [8.92, 2.79, 4.49], [10.75, 5.6, 2.35], [1.89, 9.74, 6.9], [1.23, 8.13, 1.65], [0.51, 4.55, 7.44], [0.27, 9.7, 10.02], [4.61, 5.13, 8.81], [4.03, 2.42, 8.33], [8.68, 7.67, 3.71], [5.95, 2.09, 4.1], [10.47, 7.45, 7.74], [9.74, 1.44, 10.08], [7.75, 8.37, 6.31], [9.32, 2.81, 7.44], [9.17, 5.47, 5.41], [6.16, 6.47, 10.78], [10.26, 4.61, 10.15], [3.62, 1.19, 5.6], [7.5, 3.66, 10.06], [3.05, 6.71, 3.78], [6.69, 1.04, 9.25], [3.62, 10.55, 9.52], [7.84, 9.08, 9.49], [10.11, 10.69, 2.43], [2.26, 7.46, 9.49], [2.65, 2.53, 2.94], [4.59, 10.72, 2.87], [5.82, 6.35, 5.68], [9.0, 7.12, 0.15], [4.76, 9.12, 5.38], [3.58, 4.2, 5.73], [1.97, 0.26, 0.98], [1.79, 2.96, 10.24], [1.11, 4.41, 4.87], [7.94, 6.02, 8.2], [5.72, 7.45, 2.83], [10.47, 2.56, 1.69], [6.23, 9.72, 0.69], [6.69, 3.64, 6.84], [1.94, 10.22, 4.05], [4.38, 2.66, 0.39], [2.73, 5.1, 1.05], [3.8, 8.12, 0.78], [0.62, 1.9, 5.08], [1.25, 1.46, 7.79]], "Sn": [[5.34, 0.27, 4.77], [2.46, 2.75, 4.88], [10.19, 3.67, 5.82]], "Zn": [[10.48, 7.2, 1.23], [2.82, 6.84, 1.86], [8.26, 10.37, 6.35], [6.53, 0.29, 2.06], [6.16, 5.9, 1.84], [10.15, 1.7, 3.39], [9.0, 5.72, 3.38], [4.52, 5.56, 4.41], [8.42, 0.18, 9.32], [0.41, 10.67, 8.33], [2.77, 0.57, 2.7], [0.7, 10.78, 5.61], [8.83, 2.55, 0.62], [7.28, 8.12, 0.29], [4.81, 3.66, 7.16], [6.53, 5.17, 9.29], [4.76, 7.57, 6.84], [7.3, 2.32, 5.49], [7.56, 2.59, 8.28], [1.16, 6.05, 3.81], [7.24, 7.88, 8.1], [6.77, 3.29, 2.84], [8.59, 5.18, 0.28], [5.61, 10.12, 9.6], [3.04, 1.37, 10.58], [9.7, 8.53, 9.23], [0.04, 0.54, 0.68], [3.85, 3.7, 1.93], [4.94, 8.98, 2.03], [7.41, 5.4, 6.39], [9.95, 5.71, 8.49], [0.58, 9.25, 3.08], [2.07, 5.31, 6.55], [6.13, 2.26, 10.65], [8.83, 9.68, 3.44], [1.6, 7.98, 7.81], [3.5, 3.78, 9.69]]}}, "density": {"method": "The volume that VASP's r²SCAN+rVV10 gave after the learned potential's quench.", "known_error": "It was 4% from the measured density (root mean square) in 45 oxide glasses and dense films.", "g_per_cm3": 6.04}, "thermal_conductivity": {"method": "Calculated by the harmonic theory of Allen and Feldman, in r²SCAN+rVV10 without spin, by our plane-wave PAW DFT code. That relaxed the cell's atoms again at its volume, to 0.003 eV/Å, and found its force constants by perturbation theory, at 500 eV and Γ. They were interpolated to 4×4×4 wavevectors, with the long-ranged forces of the Born charges. A mode's diffusivity sums its couplings to the others by the heat flux, and we gave that sum's delta function a Gaussian's standard deviation of 0.93 meV, which is four spacings of the lower half of the modes. The modes have Bose–Einstein statistics, and the structure is frozen at every temperature. Anharmonicity, the long free paths of sound waves, any electrons' heat and a film's interfaces are left out.", "known_error": "It usually reads low, and it failed its check on films. For about 55 bulk oxide glasses at room temperature, it gave a median 0.8 of the measured value, and 0.65 to 1.1 for eight in ten. About a quarter of those were measured as diffusivities, which we multiplied by our own heat capacities. For 19 oxide and nitride films the median was 0.8 too, but that range was 0.5 to 1.6, and it predicted the changes between one laboratory's films no better than assuming none. In–Zn and In–Ga–Zn oxides read 0.45 to 0.75, and no oxide of Hf or Zr could be checked. Other temperatures are nearly unchecked, and the cold values can be much lower still, as Si₃N₄'s was at 100 K.", "at_300_k_w_per_m_k": 0.782, "along_x_y_and_z_at_300_k_w_per_m_k": [0.837, 0.772, 0.737], "by_temperature_w_per_m_k": {"100 K": 0.477, "150 K": 0.604, "200 K": 0.688, "250 K": 0.744, "300 K": 0.782, "400 K": 0.828, "500 K": 0.852, "600 K": 0.866}}, "dielectric_response": {"method": "Perturbation theory in r²SCAN+rVV10 by our DFT code, on a shifted 2×2×2 mesh, with the ions' part from the harmonic modes at Γ. One soft mode can dominate that part in a cell.", "known_error": "These weren't themselves checked against measurements. In 356 oxide cells both constants were a median 2% above those of a method in VASP, whose static constant erred by about 25% against measured oxides. That one was 1.6 to 1.8 times too high for five of nine films with much La or Zr, and only 0.4 to 0.6 of the four highest measured constants, those of Nb₂O₅, SrTa₂O₆, LaLuO₃ and a bismuth borate.", "electronic_dielectric_constant": 4.47, "static_dielectric_constant": 13.5, "mean_born_charges_e": {"In": 3.18, "O": -2.1, "Sn": 3.93, "Zn": 2.12}}, "notes_on_the_results": {"remarks": ["2 of the 6 melts showed Bragg peaks at first, and ended amorphous only when cooled again, faster."]}, "run_times": ["r²SCAN+rVV10 relaxation, perturbation theory with a field and Allen–Feldman sums in our DFT code (103 atoms): 678 s on 16 vCPUs (AMD EPYC)."]}